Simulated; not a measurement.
{"formula": "Cs2MnP2Se6", "space_group": "P2_1/c", "property": "relaxed structure and formation energy", "method": {"name": "r²SCAN+rVV10", "program": "dft", "known_error": "On compounds with a large volume per atom in our tests, it missed measured formation enthalpies by 0.06 eV per atom and volumes by 1.7% on average. Its competing phases and elements may have used one too. Put on one zero, their energies agreed within 0.13 meV per atom in nine of ten, but about one magnetic run in fifty ended in another state."}, "notes": ["A learned potential took the relaxation's first steps, and DFT finished it. No distortion of lower symmetry was looked for, except any that an order of spins or orbitals brings, so the crystal may be unstable against one.", "The hull is built from a list of measured and predicted phases of these elements, in the same method. Most of those were relaxed by a learned potential and then loosely by DFT, which in a few left the potential's cell as it was.", "In our tests the cohesive energies of 22 transition metals missed by 0.4 eV per atom on average, and a compound carries its elements' errors in proportion.", "A label such as Se1 counts that element's sites, in the structure's order.", "Our list of phases has no other structure of this formula, so none was compared.", "Its gap is called direct or indirect in the zone of the magnetic cell, which is twice as large as the crystal's primitive cell and folds its bands.", "Without a U, the gap in r²SCAN+rVV10 of a compound with moments on an open d shell can be several times too narrow.", "r²SCAN+rVV10 can choose the wrong magnetic order, or give one to a crystal that really has none."], "values": {"formation_energy_eV_per_atom": -0.821, "energy_above_hull_meV_per_atom": 0, "cohesive_energy_eV_per_atom": 3.4, "band_gap_eV": 1.82, "gap_is_direct": true, "least_direct_gap_eV": 1.82, "density_g_per_cm3": 4.34, "volume_Å3_per_atom": 29.82, "magnetic_order": "antiferromagnetic", "kind_of_order_is_decided_in_this_method": true, "net_moment_μB_per_formula_unit": 0.0, "dimensions_of_bonding": 3, "is_polar": false, "nearest_neighbours_Å": {"P–Se": 2.17, "Mn–Se": 2.72, "Cs–Se": 3.68}, "neighbours": {"Cs": "12 Se at 3.68 to 4.18 Å and 1 P at 3.92 Å [2 more P at 4.27 to 4.30 Å]", "Mn": "6 Se (2 at 2.72, 2 at 2.75 and 2 at 2.78 Å) [MnSe₆ octahedron, angles 82 to 98°]", "P": "3 Se (1 at 2.17 and 2 at 2.19 Å), 1 P at 2.25 Å and 1 Cs at 3.92 Å", "Se1": "1 P at 2.19 Å, 1 Mn at 2.72 Å (P–Se–Mn 76°) and 4 Cs at 3.74 to 4.03 Å", "Se2": "1 P at 2.19 Å, 1 Mn at 2.75 Å (P–Se–Mn 76°) and 4 Cs at 3.75 to 4.03 Å", "Se3": "1 P at 2.17 Å, 1 Mn at 2.78 Å (P–Se–Mn 96°) and 4 Cs at 3.68 to 4.18 Å"}, "shortest_distances_of_other_pairs_Å": {"Mn–P": 3.06}, "lowest_mixture_of_other_formulas": [{"formula": "Cs4P2Se6", "space_group": "P2_1/c", "share_of_atoms": 0.545, "formation_energy_eV_per_atom": -1.017, "structure_is_from": "OQMD"}, {"formula": "MnPSe3", "space_group": "R-3", "share_of_atoms": 0.455, "formation_energy_eV_per_atom": -0.504, "structure_is_from": "the Materials Project"}], "energy_above_that_mixture_meV_per_atom": -37}, "measured": ["Measured: band gap 2.19 eV (powder, 295 K, diffuse reflectance)."], "structure": {"cell": {"a": 6.405, "b": 12.955, "c": 9.927, "beta": 127.21}, "sites": [["Cs", "4e", 0.2776, 0.1707, 0.5237], ["Mn", "2a", 0, 0, 0], ["P", "4e", 0.3359, 0.5396, 0.3806], ["Se", "4e", 0.0197, 0.0742, 0.752], ["Se", "4e", 0.2259, 0.6692, 0.4668], ["Se", "4e", 0.4941, 0.08, 0.2465]], "relaxed_in": "r²SCAN+rVV10", "before_relaxation": {"source": "a calculated one from the Materials Project", "space_group": "P2_1/c", "cell": {"a": 6.539, "b": 13.288, "c": 10.222, "beta": 126.49}, "sites": [["Cs", "4e", 0.2773, 0.1704, 0.5241], ["Mn", "2a", 0, 0, 0], ["P", "4e", 0.3398, 0.5391, 0.3836], ["Se", "4e", 0.0259, 0.0727, 0.7589], ["Se", "4e", 0.2235, 0.6668, 0.4644], ["Se", "4e", 0.486, 0.0776, 0.239]]}}, "notes_on_the_results": {"notes": ["Through its 6 Se, Mn shares edges with 2 P, and corners with 2 P. Through its 3 Se, P shares an edge with 1 Mn, and a corner with 1 Mn. That count leaves out Cs.", "The formation energy is relative to bcc Cs, antiferromagnetic δ-Mn (lower in r²SCAN+rVV10 than its usual form), black P (measured enthalpies usually start from red P or else from white P, which lies higher) and trigonal Se."]}, "run_times": {"relaxation_and_ground_state": ["The learned potential PET-OMat, first guess at the structure, which DFT may not use (22 atoms): 13 s on 4 vCPUs (Intel Xeon).", "r²SCAN+rVV10 single point, 15 runs (spin-polarised): from 12 s (22 atoms, 16 k-points, light settings) to 49 s (44 atoms, 32 k-points) on 16 vCPUs (AMD EPYC), summing to 6.1 min.", "r²SCAN+rVV10 relaxation (22 atoms, 18 k-points, spin-polarised, 7 steps): 47 s on 16 vCPUs (AMD EPYC).", "r²SCAN+rVV10 single point with band energies, 3 runs (44 atoms, 32 k-points, spin-polarised): from 87 s (bands at 30 k-points) to 2.0 min (bands at 31 k-points) on 16 vCPUs (AMD EPYC), summing to 5.3 min.", "Together these used 3.3 vCPU-hours."]}}